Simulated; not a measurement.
{"formula": "CaRhAl", "space_group": "Pbcm", "property": "electric field gradients and quadrupole couplings", "method": {"name": "r²SCAN", "program": "dft", "known_error": "In our tests on 74 crystals, 83 quadrupole couplings of various elements lay typically 10% from the measured ones, and within 25% four times in five, though small ones can be far off."}, "notes": ["The gradients are for atoms at rest. Vzz is the tensor's principal value of largest size. A coupling is the size of eQVzz/h, for the isotope's tabulated quadrupole moment Q (Stone, IAEA, INDC(NDS)-0833, 2021)."], "caution": "Some of these results are doubtful; see the notes after them.", "values": {"sites": {"Ca": {"Vzz_1e21_V_per_m2": -3.2, "asymmetry": 0.58, "isotope": "43Ca", "quadrupole_coupling_size_MHz": 3.16, "highest_NQR_line_MHz": 0.653}, "Rh": {"Vzz_1e21_V_per_m2": 5.81, "asymmetry": 0.81}, "Al": {"Vzz_1e21_V_per_m2": -2.53, "asymmetry": 0.65, "Vzz_axis": "at 13° to its shortest bond (to Rh)", "isotope": "27Al", "quadrupole_coupling_size_MHz": 8.97, "highest_NQR_line_MHz": 2.52}}}, "structure": {"cell": {"a": 5.744, "b": 7.456, "c": 5.661}, "sites": [["Ca", "4d", 0.134, 0.1002, 0.25], ["Rh", "4d", 0.3775, 0.4808, 0.25], ["Al", "4c", 0.6004, 0.25, 0]], "relaxed_in": "r²SCAN", "starting_structure": "a calculated one, made by putting other elements into a structure from the Materials Project or the Crystallography Open Database and relaxing it with the learned potential PET-OMat"}, "ground_state": {"method": "r²SCAN", "program": "dft", "energy_above_hull_meV_per_atom": 55, "magnetic_order": "none"}, "notes_on_the_results": {"notes": ["By Löwdin's projections, Al's p orbital along the axis of Vzz holds 0.77 electrons, and the two across it 0.74 each on average. These counts move charge from anions to cations, so they compare only between sites with like neighbours, and to about 0.03 electron. In our tests an imbalance of under 0.2 electron followed the gradient poorly.", "At Ca and Rh, a coarser mesh of k-points may change the gradient by up to a quarter, or by 0.04 × 10²¹ V/m² where it is small.", "Where the asymmetry is near 1, Vzz's sign and axis say little."]}, "run_times": {"this_property": ["r²SCAN single point with electric field gradients (12 atoms, 768 k-points): 18 s on 16 vCPUs (AMD EPYC).", "r²SCAN single point with electric field gradients (12 atoms, 360 k-points): 28 s on 4 vCPUs (AMD EPYC).", "r²SCAN single point (12 atoms, 360 k-points): 41 s on 4 vCPUs (AMD EPYC).", "Together these used 9.4 vCPU-minutes."]}}